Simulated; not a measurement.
{"title": "On bare hexagonal La₂O₃(0001), one La atom takes 1 acac", "sort": "removal by an acid", "process": "A model of a step in thermal atomic layer etching. Materials and reagents are varied systematically, so this pair needn't be a known or workable etch.", "surface": "bare hexagonal La₂O₃(0001). The reacting atom is one of the top La atoms, chosen for its low coordination. It starts with 6 O as neighbours.", "notation": "Each energy is that of its equation's right side less the left, so it's negative where energy is released. What isn't in square brackets is a gas. acac is acetylacetonate.", "series": [{"series": "On oxides, a metal atom takes 1 acac", "what_changes": "the surface", "here": "bare hexagonal La₂O₃(0001)"}, {"series": "On bare hexagonal La₂O₃(0001), one La atom takes 1 of an anionic ligand", "what_changes": "the ligand", "here": "acac"}, {"series": "On bare hexagonal La₂O₃(0001), one La atom takes one acac after another", "what_changes": "their number", "here": 1}], "method": {"slab": "The slab was cut from the bulk crystal, with 2 layers of five planes, of which the lowest is held. Its back is bare and relaxed. For this record DFT relaxed all but the 45 held atoms of the slab's 90 (La₃₆O₅₄), in a periodic cell of 11.79 by 11.79 Å at 120° (1.20 nm²) that is 30 Å high.", "dft": "Plane-wave PAW DFT in our DFT code, with a cutoff of 570 eV (around which the plane waves fade out), a 2×2 mesh of k-points shifted from Γ by 0.5 and 0.5 of a step, Gaussian smearing of 0.02 eV and a dipole correction. Each gas is one molecule in a box, at the same cutoff. Structures were converged on r²SCAN+rVV10's own forces, to 0.03 eV/Å unless a doubt says otherwise, by our optimiser, in which a learned potential only chooses the next point. Each energy is then a single point with a search for lower electronic states, magnetic ones included. The values in HSE06-D3(BJ), rev-vdW-DF2, RPBE and ωB97M-V are such single points on r²SCAN+rVV10's structures, and not those methods' own minima or saddles. RPBE has no dispersion term, so can put a state that dispersion binds, as it does a large adsorbed molecule, far too high.", "search": "Each changed surface was searched with the potential PET-MAD-S 1.6, learned from r²SCAN without spin, with D3(BJ) added, in 432 relaxations from random starts, short hot dynamics, ligands placed anew, hops of anions and hops of protons. Only forms in which every ligand is whole and bonded to the reacting atom, and no other metal atom has moved by over 1.6 Å, were counted. Those counts include a deeper search, from new starts and with more moves of anions, for the surface with 1 acac on its La atom and 1 H on its O atoms. Molecules' shapes and spins were searched with the learned potential OrbMol-v2. DFT relaxed the lowest one or few of each, and its own lowest is given. A lower form may exist."}, "known_errors": ["This sort missed our check against whether acetylacetone etches oxide powders continuously, a little or not at all, which tests only an order. Over 9 cases, the energy of an atom's whole removal from one flat face in r²SCAN+rVV10 put 7 of 20 like pairs (35%) in the measured order, where the mark was 75% and chance gives 50%. So these energies alone don't tell which oxides an acid etches. No other acid was tested. Split afterwards, 4 of 6 pairs of one valence were right, but only 3 of the other 14. The likely reason is that these energies lack the entropy of the gas that is used up, and so favour a metal that takes more ligands.", "A search with twice the effort and another seed led DFT to a form of one of the changed surfaces over 0.1 eV lower in 11 of 46 repeated cases (by up to 1.33 eV). Those repeats were made without any deeper search. On halides, slabs with 1.5 to 2.1 times the atoms changed 12 cases' energies by 0.076 eV on average (2.1% of their mean size), and by at most 0.22. VASP, on the same structures and where it found the same total moments, changed 26 cases' energies by 0.035 eV on average (1.3% of their mean size), and by at most 0.18. A finer k-mesh changed 24 cases' energies by 0.007 eV on average (0.2% of their mean size), and by at most 0.08.", "With two or more ligands on the atom, one search alone can miss a far lower form. ", "Molecules and crystals passed our check of the changes between like cases, against measured or tabulated enthalpies, which include the vibrations that these energies lack. r²SCAN+rVV10's mean errors, with their shares of the enthalpies' mean size, were 0.17 eV (5%) for 19 sublimations of halides, 0.10 eV (9%) for 13 gaseous dimers and adducts, 0.31 eV (33%) for 9 gas reactions that each exchange two to four F for Cl (half of it from InF₃ alone) and 0.33 eV (35%) for 4 reactions that form gaseous acetylacetonates. In the first two groups its values mostly lie above the enthalpies. On r²SCAN+rVV10's structures the four shares were 4, 8, 50 and 52% in HSE06-D3(BJ); 11, 10, 39 and 46% in rev-vdW-DF2; 43, 42, 41 and 53% in RPBE; 4, 5, 35 and 24% in ωB97M-V.", "Energies are electronic ones, extrapolated to no smearing, with no zero-point, thermal or entropy terms and no spin–orbit coupling. They hold for this slab and coverage, and the slab's size wasn't varied for this case.", "These are differences between minima. No barrier was calculated, nor any decomposition of the ligands, and each gas is the one written molecule, though some would condense or form larger ones."], "values": [{"quantity": "energy to take up the last ligand from its acid", "definition": "[the starting surface] + Hacac → [the surface with 1 acac on its La atom and 1 H on its O atoms]", "eV": {"r²SCAN+rVV10": -1.94, "HSE06-D3(BJ)": -2.06, "rev-vdW-DF2": -1.58, "RPBE": -0.34, "ωB97M-V": -2.03}, "agreement": "The 4 methods with dispersion agree on the sign, and span 0.48 eV, or 25% of r²SCAN+rVV10's value. RPBE, without dispersion, has the same sign as r²SCAN+rVV10."}], "states": {"about": "All of these are r²SCAN+rVV10's, unless a key names another method. An atom's number is its place in the cell, and a bonded neighbour is any atom within about 1.3 times the sum of the covalent radii. A slab's gap and edges are those of the whole thin slab at its k-points, surface states and underside included, so they aren't the material's own. Those points omit Γ, so they can overstate even the slab's gap, and serve only to compare states. The dipole is the whole cell's, and is positive where its positive end is on top. Numbers differ from state to state. Positions are those of the reacting atom, its ligands and their bonded neighbours, or of the atoms around a vacancy, with the vacuum along +z.", "each": [{"state": "the starting surface", "formula": "La₃₆O₅₄", "bonded_neighbours_Å": {"La78": "O87 2.35, O90 2.35, O86 2.35, O69 2.72, O70 2.72, O72 2.72"}, "bonds_that_tie_it_to_the_surface_Å": {"La78": [2.35, 2.35, 2.35, 2.72, 2.72, 2.72]}, "bader_charges_e": {"La78": 2.09}, "gap_eV": {"r²SCAN+rVV10": 4.45, "HSE06-D3(BJ)": 5.39}, "band_edges_from_the_vacuum_eV": {"r²SCAN+rVV10": {"highest_filled": -5.74, "lowest_empty": -1.29}, "HSE06-D3(BJ)": {"highest_filled": -6.37, "lowest_empty": -0.98}}, "dipole_e_Å": 0.01, "positions_Å": "O69 0.00 6.80 14.16; O70 1.96 10.20 14.16; O72 3.92 6.80 14.16; La78 1.96 7.94 15.67; O86 1.96 5.67 16.27; O87 0.00 9.07 16.27; O90 3.92 9.07 16.27"}, {"state": "the surface with 1 acac on its La atom and 1 H on its O atoms", "formula": "La₃₆C₅H₈O₅₆", "other_starts_relaxed_by_dft_lie_higher_by_eV": [0.0, 0.01, 0.05], "bonded_neighbours_Å": {"La78": "O87 2.31, O86 2.34, O90 2.34, O69 2.57, O72 2.90, O70 2.92, O91 2.97", "H105": "O84 0.96"}, "bonds_that_tie_it_to_the_surface_Å": {"La78": [2.31, 2.34, 2.34, 2.57, 2.9, 2.92]}, "ligands'_bonds_to_metal_atoms_Å": ["acac: O91–La77 2.96, O91–La78 2.97, O91–La81 2.60, O97–La81 2.58"], "rise_from_its_starting_place_Å": -0.03, "bader_charges_e": {"La78": 2.08, "O91": -1.27, "O97": -1.27, "sum over the ligands": -0.84}, "gap_eV": {"r²SCAN+rVV10": 2.98, "HSE06-D3(BJ)": 3.98}, "band_edges_from_the_vacuum_eV": {"r²SCAN+rVV10": {"highest_filled": -5.08, "lowest_empty": -2.1}, "HSE06-D3(BJ)": {"highest_filled": -5.69, "lowest_empty": -1.72}}, "dipole_e_Å": 0.38, "positions_Å": "O69 -0.03 6.90 14.22; O70 1.62 10.37 14.11; O72 3.95 6.51 14.17; La77 3.94 4.63 15.81; La78 1.87 7.89 15.63; La81 5.80 7.90 15.75; O84 7.96 9.05 16.70; O86 1.85 5.63 16.23; O87 0.02 9.04 16.38; O90 3.84 9.11 15.32; O91 4.05 7.07 17.48; C92 3.43 7.56 18.47; C93 2.52 6.63 19.24; C94 3.52 8.90 18.89; C95 4.52 9.82 18.51; C96 4.53 11.17 19.18; O97 5.43 9.60 17.65; H98 1.90 6.09 18.52; H99 1.92 7.14 19.98; H100 3.15 5.89 19.74; H101 2.86 9.21 19.69; H102 3.54 11.49 19.50; H103 4.99 11.91 18.52; H104 5.17 11.11 20.07; H105 7.65 9.17 17.61"}, {"state": "Hacac", "formula": "C₅H₈O₂", "bonded_neighbours_Å": {"H1": "O8 1.03"}, "bader_charges_e": {"H1": 0.65, "O8": -1.2}}]}, "run_times": ["r²SCAN+rVV10 relaxation in our DFT code, with the learned potential PET-MAD choosing the steps, 5 runs (90 to 105 atoms): 78 to 372 s each on 16 vCPUs (AMD EPYC, Intel Xeon).", "r²SCAN+rVV10 single point in our DFT code, with a search for lower electronic states, 5 runs (90 to 105 atoms): 175 to 473 s each on 16 vCPUs (AMD EPYC, Intel Xeon).", "search for low forms with the learned potential PET-MAD and D3(BJ), 4 runs (92 to 105 atoms): 1,068 to 3,362 s each on 16 vCPUs (AMD EPYC, Intel Xeon).", "search for low forms with the learned potential PET-MAD and D3(BJ) (90 atoms): 1,950 s on 32 vCPUs (AMD EPYC).", "rev-vdW-DF2 single point in our DFT code, with a search for lower electronic states, 2 runs (90 to 105 atoms): 117 to 177 s each on 16 vCPUs (AMD EPYC, AMD EPYC 9R45).", "RPBE single point in our DFT code, with a search for lower electronic states, 2 runs (90 to 105 atoms): 113 to 184 s each on 16 vCPUs (AMD EPYC, Intel Xeon).", "HSE06-D3(BJ) single point in our DFT code, with a search for lower electronic states (90 atoms): 36 s on one H200.", "ωB97M-V single point in our DFT code, with a search for lower electronic states (90 atoms): 90 s on one H200.", "HSE06-D3(BJ) single point in our DFT code, with a search for lower electronic states (105 atoms): 1,230 s on 16 vCPUs (AMD EPYC).", "a run of our DFT code that needed more memory (105 atoms): 3,832 s on 16 vCPUs (Intel Xeon).", "ωB97M-V single point in our DFT code, with a search for lower electronic states (105 atoms): 95 s on one H100.", "search for a molecule's low forms with the learned potential OrbMol-v2 (15 atoms): 105 s on 8 vCPUs (AMD EPYC).", "r²SCAN+rVV10 relaxation of a molecule in our DFT code, with the learned potential OrbMol-v2 choosing the steps (15 atoms): 28 s on 16 vCPUs (AMD EPYC).", "r²SCAN+rVV10 single point of a molecule in our DFT code, with a search for lower electronic states (15 atoms): 48 s on 8 vCPUs (AMD EPYC).", "rev-vdW-DF2 single point of a molecule in our DFT code, with a search for lower electronic states (15 atoms): 30 s on 8 vCPUs (AMD EPYC).", "RPBE single point of a molecule in our DFT code, with a search for lower electronic states (15 atoms): 18 s on 8 vCPUs (AMD EPYC).", "HSE06-D3(BJ) single point of a molecule in our DFT code, with a search for lower electronic states (15 atoms): 13 s on one H200.", "ωB97M-V single point of a molecule in our DFT code, with a search for lower electronic states (15 atoms): 21 s on one H200."]}